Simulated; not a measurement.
{"series": "A film of wurtzite AlN (0001), 8 cation planes thick, at the polar bulk's lattice, between two like electrodes, with 1/3 H added for each outermost cation at the top face", "what_changes": "both electrodes", "about": "These values are gathered from the members' own records, and the series may have further members that aren't given here. A pair of members is compared in the methods that have both. The methods disagree on it if two put it in opposite orders, each by more than any stated margin, and it's otherwise too close to tell if one is within that margin. Signs are counted likewise. A percentage is null where the mean size is within the margin. Agreement between methods doesn't show that they're right.", "quantities": [{"quantity": "the electron barrier at the top electrode, with the polarisation pointing towards it, with HSE06's band edges, in eV", "methods_and_checks": ["Each is a shorted, periodic stack at 0 K, relaxed in r²SCAN+rVV10 in VASP from one domain, with interfaces that the learned potential PET-MAD proposed. The other methods are single points on that structure. The electrodes are strained onto the film, by amounts and in cells that can differ between members. An alloy is one ordered arrangement. A stack with an electrode of pure Fe, Co or Ni has collinear spin, and any other has no spin, even if it's magnetic. A barrier is the distance from the Fermi level to the film's band edge, extrapolated to its outermost cations along the straight line of the electrostatic potential at its middle's atoms, whose slope is the field. In a polar (001) fluorite that line is fitted with a tail from each face, which falls to 31% a plane, so its field is the one that the middle would have without the faces' distortions. The values with HSE06's edges are r²SCAN+rVV10's, moved by HSE06's shift of the edge in the film's bulk, so for one bulk their changes are r²SCAN+rVV10's own. These ideal interfaces miss our marks against measured ones, which are rough, oxidised and full of defects. Our 52 barriers with HSE06's edges are a mean of 0.6 eV (28%) off, counting three that we couldn't calculate as wholly wrong, and their changes between electrodes 0.47 eV (94%), with 71% of signs right. In GaN the Fermi level always came out too near the valence band, by up to 1.2 eV. In our own tests, HSE06 in the whole stack differed from its edges alone by a mean of 0.15 eV, and by up to 0.7 (25%). An electrode twice as thick moved two stacks' barriers by up to 0.07 eV (3%), and Quantum ESPRESSO matched VASP's PBEsol barriers to a mean of 0.01 eV (under 1%). Faces of nearly the same energy can have very different barriers, and the search can miss a lower one. Between HfO₂, Hf₀.₅Zr₀.₅O₂ and ZrO₂ on one electrode, beyond the usual shift between those films, 30% of the barriers differed by over 0.25 eV (14% of their mean), and the worst by 2.5 eV, which can reverse the change on switching. So such a difference may come from the face that was found, and not from the film or electrode."], "members": [{"member": "Pt(111)", "note": "Its cell has 25 Å², with an electrode strained by up to 3%. It has doubts on a distorted electrode.", "HSE06's edges on r²SCAN+rVV10's line-up": 3.47}, {"member": "Ru(0001)", "note": "Its cell has 25 Å², with an electrode strained by up to 1%. It has doubts on the k-mesh.", "HSE06's edges on r²SCAN+rVV10's line-up": 3.2}]}, {"quantity": "the electron barrier at the top electrode, with the polarisation pointing towards it, in eV", "methods_and_checks": ["Each is a shorted, periodic stack at 0 K, relaxed in r²SCAN+rVV10 in VASP from one domain, with interfaces that the learned potential PET-MAD proposed. The other methods are single points on that structure. The electrodes are strained onto the film, by amounts and in cells that can differ between members. An alloy is one ordered arrangement. A stack with an electrode of pure Fe, Co or Ni has collinear spin, and any other has no spin, even if it's magnetic. A barrier is the distance from the Fermi level to the film's band edge, extrapolated to its outermost cations along the straight line of the electrostatic potential at its middle's atoms, whose slope is the field. In a polar (001) fluorite that line is fitted with a tail from each face, which falls to 31% a plane, so its field is the one that the middle would have without the faces' distortions. These ideal interfaces miss our marks against measured ones, which are rough, oxidised and full of defects. Our 52 barriers with HSE06's edges are a mean of 0.6 eV (28%) off, counting three that we couldn't calculate as wholly wrong, and their changes between electrodes 0.47 eV (94%), with 71% of signs right. In GaN the Fermi level always came out too near the valence band, by up to 1.2 eV. In our own tests, HSE06 in the whole stack differed from its edges alone by a mean of 0.15 eV, and by up to 0.7 (25%). An electrode twice as thick moved two stacks' barriers by up to 0.07 eV (3%), and Quantum ESPRESSO matched VASP's PBEsol barriers to a mean of 0.01 eV (under 1%). Faces of nearly the same energy can have very different barriers, and the search can miss a lower one. Between HfO₂, Hf₀.₅Zr₀.₅O₂ and ZrO₂ on one electrode, beyond the usual shift between those films, 30% of the barriers differed by over 0.25 eV (14% of their mean), and the worst by 2.5 eV, which can reverse the change on switching. So such a difference may come from the face that was found, and not from the film or electrode."], "members": [{"member": "Pt(111)", "note": "Its cell has 25 Å², with an electrode strained by up to 3%. It has doubts on a distorted electrode.", "r²SCAN+rVV10": 3.37, "PBEsol": 2.86, "LDA": 2.94, "RPBE": 2.93, "TASK": 4.29}, {"member": "Ru(0001)", "note": "Its cell has 25 Å², with an electrode strained by up to 1%. It has doubts on the k-mesh.", "r²SCAN+rVV10": 3.11, "PBEsol": 2.62, "LDA": 2.7, "RPBE": 2.7, "TASK": 3.93}], "agreement": {"margin": 0.05, "all methods": {"on_each_member's_sign": {"agree": 2, "disagree": 0}, "on_each_pair's_order": {"agree": 1, "disagree": 0}}, "PBEsol against r²SCAN+rVV10": {"on_each_member's_sign": {"agree": 2, "disagree": 0}, "on_each_pair's_order": {"agree": 1, "disagree": 0}, "mean_difference": -0.5, "mean_absolute_difference_as_percent_of_the_mean_size": 15.4, "mean_absolute_difference_in_changes_between_members_as_percent_of_their_mean_size": 7.7}, "LDA against r²SCAN+rVV10": {"on_each_member's_sign": {"agree": 2, "disagree": 0}, "on_each_pair's_order": {"agree": 1, "disagree": 0}, "mean_difference": -0.42, "mean_absolute_difference_as_percent_of_the_mean_size": 13.0, "mean_absolute_difference_in_changes_between_members_as_percent_of_their_mean_size": 7.7}, "RPBE against r²SCAN+rVV10": {"on_each_member's_sign": {"agree": 2, "disagree": 0}, "on_each_pair's_order": {"agree": 1, "disagree": 0}, "mean_difference": -0.425, "mean_absolute_difference_as_percent_of_the_mean_size": 13.1, "mean_absolute_difference_in_changes_between_members_as_percent_of_their_mean_size": 11.5}, "TASK against r²SCAN+rVV10": {"on_each_member's_sign": {"agree": 2, "disagree": 0}, "on_each_pair's_order": {"agree": 1, "disagree": 0}, "mean_difference": 0.87, "mean_absolute_difference_as_percent_of_the_mean_size": 26.9, "mean_absolute_difference_in_changes_between_members_as_percent_of_their_mean_size": 38.5}}}, {"quantity": "the electron barrier at the top electrode, with the polarisation pointing away from it, with HSE06's band edges, in eV", "methods_and_checks": ["Each is a shorted, periodic stack at 0 K, relaxed in r²SCAN+rVV10 in VASP from one domain, with interfaces that the learned potential PET-MAD proposed. The other methods are single points on that structure. The electrodes are strained onto the film, by amounts and in cells that can differ between members. An alloy is one ordered arrangement. A stack with an electrode of pure Fe, Co or Ni has collinear spin, and any other has no spin, even if it's magnetic. A barrier is the distance from the Fermi level to the film's band edge, extrapolated to its outermost cations along the straight line of the electrostatic potential at its middle's atoms, whose slope is the field. In a polar (001) fluorite that line is fitted with a tail from each face, which falls to 31% a plane, so its field is the one that the middle would have without the faces' distortions. The values with HSE06's edges are r²SCAN+rVV10's, moved by HSE06's shift of the edge in the film's bulk, so for one bulk their changes are r²SCAN+rVV10's own. These ideal interfaces miss our marks against measured ones, which are rough, oxidised and full of defects. Our 52 barriers with HSE06's edges are a mean of 0.6 eV (28%) off, counting three that we couldn't calculate as wholly wrong, and their changes between electrodes 0.47 eV (94%), with 71% of signs right. In GaN the Fermi level always came out too near the valence band, by up to 1.2 eV. In our own tests, HSE06 in the whole stack differed from its edges alone by a mean of 0.15 eV, and by up to 0.7 (25%). An electrode twice as thick moved two stacks' barriers by up to 0.07 eV (3%), and Quantum ESPRESSO matched VASP's PBEsol barriers to a mean of 0.01 eV (under 1%). Faces of nearly the same energy can have very different barriers, and the search can miss a lower one. Between HfO₂, Hf₀.₅Zr₀.₅O₂ and ZrO₂ on one electrode, beyond the usual shift between those films, 30% of the barriers differed by over 0.25 eV (14% of their mean), and the worst by 2.5 eV, which can reverse the change on switching. So such a difference may come from the face that was found, and not from the film or electrode."], "members": [{"member": "Pt(111)", "note": "Its cell has 25 Å², with an electrode strained by up to 3%. It has doubts on a distorted electrode.", "HSE06's edges on r²SCAN+rVV10's line-up": 3.45}, {"member": "Ru(0001)", "note": "Its cell has 25 Å², with an electrode strained by up to 1%. It has doubts on the k-mesh.", "HSE06's edges on r²SCAN+rVV10's line-up": 3.2}]}, {"quantity": "the electron barrier at the top electrode, with the polarisation pointing away from it, in eV", "methods_and_checks": ["Each is a shorted, periodic stack at 0 K, relaxed in r²SCAN+rVV10 in VASP from one domain, with interfaces that the learned potential PET-MAD proposed. The other methods are single points on that structure. The electrodes are strained onto the film, by amounts and in cells that can differ between members. An alloy is one ordered arrangement. A stack with an electrode of pure Fe, Co or Ni has collinear spin, and any other has no spin, even if it's magnetic. A barrier is the distance from the Fermi level to the film's band edge, extrapolated to its outermost cations along the straight line of the electrostatic potential at its middle's atoms, whose slope is the field. In a polar (001) fluorite that line is fitted with a tail from each face, which falls to 31% a plane, so its field is the one that the middle would have without the faces' distortions. These ideal interfaces miss our marks against measured ones, which are rough, oxidised and full of defects. Our 52 barriers with HSE06's edges are a mean of 0.6 eV (28%) off, counting three that we couldn't calculate as wholly wrong, and their changes between electrodes 0.47 eV (94%), with 71% of signs right. In GaN the Fermi level always came out too near the valence band, by up to 1.2 eV. In our own tests, HSE06 in the whole stack differed from its edges alone by a mean of 0.15 eV, and by up to 0.7 (25%). An electrode twice as thick moved two stacks' barriers by up to 0.07 eV (3%), and Quantum ESPRESSO matched VASP's PBEsol barriers to a mean of 0.01 eV (under 1%). Faces of nearly the same energy can have very different barriers, and the search can miss a lower one. Between HfO₂, Hf₀.₅Zr₀.₅O₂ and ZrO₂ on one electrode, beyond the usual shift between those films, 30% of the barriers differed by over 0.25 eV (14% of their mean), and the worst by 2.5 eV, which can reverse the change on switching. So such a difference may come from the face that was found, and not from the film or electrode."], "members": [{"member": "Pt(111)", "note": "Its cell has 25 Å², with an electrode strained by up to 3%. It has doubts on a distorted electrode.", "r²SCAN+rVV10": 3.35, "PBEsol": 2.88, "LDA": 2.99, "RPBE": 2.93, "TASK": 4.24}, {"member": "Ru(0001)", "note": "Its cell has 25 Å², with an electrode strained by up to 1%. It has doubts on the k-mesh.", "r²SCAN+rVV10": 3.1, "PBEsol": 2.57, "LDA": 2.67, "RPBE": 2.66, "TASK": 3.97}], "agreement": {"margin": 0.05, "all methods": {"on_each_member's_sign": {"agree": 2, "disagree": 0}, "on_each_pair's_order": {"agree": 1, "disagree": 0}}, "PBEsol against r²SCAN+rVV10": {"on_each_member's_sign": {"agree": 2, "disagree": 0}, "on_each_pair's_order": {"agree": 1, "disagree": 0}, "mean_difference": -0.5, "mean_absolute_difference_as_percent_of_the_mean_size": 15.5, "mean_absolute_difference_in_changes_between_members_as_percent_of_their_mean_size": 24.0}, "LDA against r²SCAN+rVV10": {"on_each_member's_sign": {"agree": 2, "disagree": 0}, "on_each_pair's_order": {"agree": 1, "disagree": 0}, "mean_difference": -0.395, "mean_absolute_difference_as_percent_of_the_mean_size": 12.2, "mean_absolute_difference_in_changes_between_members_as_percent_of_their_mean_size": 28.0}, "RPBE against r²SCAN+rVV10": {"on_each_member's_sign": {"agree": 2, "disagree": 0}, "on_each_pair's_order": {"agree": 1, "disagree": 0}, "mean_difference": -0.43, "mean_absolute_difference_as_percent_of_the_mean_size": 13.3, "mean_absolute_difference_in_changes_between_members_as_percent_of_their_mean_size": 8.0}, "TASK against r²SCAN+rVV10": {"on_each_member's_sign": {"agree": 2, "disagree": 0}, "on_each_pair's_order": {"agree": 1, "disagree": 0}, "mean_difference": 0.88, "mean_absolute_difference_as_percent_of_the_mean_size": 27.3, "mean_absolute_difference_in_changes_between_members_as_percent_of_their_mean_size": 8.0}}}, {"quantity": "the upward polarisation in the film's middle, as a share of the bulk's at the same strain, after relaxing from the upward state", "methods_and_checks": ["Each is a shorted, periodic stack at 0 K, relaxed in r²SCAN+rVV10 in VASP from one domain, with interfaces that the learned potential PET-MAD proposed. The other methods are single points on that structure. The electrodes are strained onto the film, by amounts and in cells that can differ between members. An alloy is one ordered arrangement. A stack with an electrode of pure Fe, Co or Ni has collinear spin, and any other has no spin, even if it's magnetic. The barriers' changes on switching also miss our mark. Eight are a mean of 0.7 eV (130%) from measured ones, which is worse than guessing no change. SrRuO₃'s screening length on BaTiO₃ is 2.1 and 3.4 times two measured ones. An electrode twice as thick moved two stacks' changes by 0.05 eV (14 and 10%). Faces of nearly the same energy can have very different barriers, and the search can miss a lower one. Between HfO₂, Hf₀.₅Zr₀.₅O₂ and ZrO₂ on one electrode, beyond the usual shift between those films, 30% of the barriers differed by over 0.25 eV (14% of their mean), and the worst by 2.5 eV, which can reverse the change on switching. So such a difference may come from the face that was found, and not from the film or electrode."], "members": [{"member": "Pt(111)", "note": "Its cell has 25 Å², with an electrode strained by up to 3%. It has doubts on a distorted electrode.", "r²SCAN+rVV10": 1.0}, {"member": "Ru(0001)", "note": "Its cell has 25 Å², with an electrode strained by up to 1%. It has doubts on the k-mesh.", "r²SCAN+rVV10": 1.0}]}, {"quantity": "the downward polarisation in the film's middle, as a share of the bulk's at the same strain, after relaxing from the downward state", "methods_and_checks": ["Each is a shorted, periodic stack at 0 K, relaxed in r²SCAN+rVV10 in VASP from one domain, with interfaces that the learned potential PET-MAD proposed. The other methods are single points on that structure. The electrodes are strained onto the film, by amounts and in cells that can differ between members. An alloy is one ordered arrangement. A stack with an electrode of pure Fe, Co or Ni has collinear spin, and any other has no spin, even if it's magnetic. The barriers' changes on switching also miss our mark. Eight are a mean of 0.7 eV (130%) from measured ones, which is worse than guessing no change. SrRuO₃'s screening length on BaTiO₃ is 2.1 and 3.4 times two measured ones. An electrode twice as thick moved two stacks' changes by 0.05 eV (14 and 10%). Faces of nearly the same energy can have very different barriers, and the search can miss a lower one. Between HfO₂, Hf₀.₅Zr₀.₅O₂ and ZrO₂ on one electrode, beyond the usual shift between those films, 30% of the barriers differed by over 0.25 eV (14% of their mean), and the worst by 2.5 eV, which can reverse the change on switching. So such a difference may come from the face that was found, and not from the film or electrode."], "members": [{"member": "Pt(111)", "note": "Its cell has 25 Å², with an electrode strained by up to 3%. It has doubts on a distorted electrode.", "r²SCAN+rVV10": 1.0}, {"member": "Ru(0001)", "note": "Its cell has 25 Å², with an electrode strained by up to 1%. It has doubts on the k-mesh.", "r²SCAN+rVV10": 1.0}]}, {"quantity": "the top electrode's electron barrier with the polarisation pointing away from it, less that with it pointing towards it, in eV", "methods_and_checks": ["Each is a shorted, periodic stack at 0 K, relaxed in r²SCAN+rVV10 in VASP from one domain, with interfaces that the learned potential PET-MAD proposed. The other methods are single points on that structure. The electrodes are strained onto the film, by amounts and in cells that can differ between members. An alloy is one ordered arrangement. A stack with an electrode of pure Fe, Co or Ni has collinear spin, and any other has no spin, even if it's magnetic. A barrier is the distance from the Fermi level to the film's band edge, extrapolated to its outermost cations along the straight line of the electrostatic potential at its middle's atoms, whose slope is the field. In a polar (001) fluorite that line is fitted with a tail from each face, which falls to 31% a plane, so its field is the one that the middle would have without the faces' distortions. A cubic electrode on a perovskite starts from one registry in both polarities, and otherwise each polarity has its own lowest interfaces. A change in their bonding can outweigh the imperfect screening, and reverse the sign. The barriers' changes on switching also miss our mark. Eight are a mean of 0.7 eV (130%) from measured ones, which is worse than guessing no change. SrRuO₃'s screening length on BaTiO₃ is 2.1 and 3.4 times two measured ones. An electrode twice as thick moved two stacks' changes by 0.05 eV (14 and 10%). Faces of nearly the same energy can have very different barriers, and the search can miss a lower one. Between HfO₂, Hf₀.₅Zr₀.₅O₂ and ZrO₂ on one electrode, beyond the usual shift between those films, 30% of the barriers differed by over 0.25 eV (14% of their mean), and the worst by 2.5 eV, which can reverse the change on switching. So such a difference may come from the face that was found, and not from the film or electrode."], "members": [{"member": "Pt(111)", "note": "Its cell has 25 Å², with an electrode strained by up to 3%. It has doubts on a distorted electrode.", "r²SCAN+rVV10": -0.02, "PBEsol": 0.02, "LDA": 0.05, "RPBE": -0.01, "TASK": -0.05}, {"member": "Ru(0001)", "note": "Its cell has 25 Å², with an electrode strained by up to 1%. It has doubts on the k-mesh.", "r²SCAN+rVV10": 0.0, "PBEsol": -0.05, "LDA": -0.04, "RPBE": -0.04, "TASK": 0.03}], "agreement": {"margin": 0.05, "all methods": {"on_each_member's_sign": {"agree": 0, "disagree": 0, "too_close_to_tell": 2}, "on_each_pair's_order": {"agree": 0, "disagree": 1}}, "PBEsol against r²SCAN+rVV10": {"on_each_member's_sign": {"agree": 0, "disagree": 0, "too_close_to_tell": 2}, "on_each_pair's_order": {"agree": 0, "disagree": 0, "too_close_to_tell": 1}, "mean_difference": -0.005, "mean_absolute_difference_as_percent_of_the_mean_size": null, "mean_absolute_difference_in_changes_between_members_as_percent_of_their_mean_size": null}, "LDA against r²SCAN+rVV10": {"on_each_member's_sign": {"agree": 0, "disagree": 0, "too_close_to_tell": 2}, "on_each_pair's_order": {"agree": 0, "disagree": 0, "too_close_to_tell": 1}, "mean_difference": 0.015, "mean_absolute_difference_as_percent_of_the_mean_size": null, "mean_absolute_difference_in_changes_between_members_as_percent_of_their_mean_size": null}, "RPBE against r²SCAN+rVV10": {"on_each_member's_sign": {"agree": 0, "disagree": 0, "too_close_to_tell": 2}, "on_each_pair's_order": {"agree": 0, "disagree": 0, "too_close_to_tell": 1}, "mean_difference": -0.015, "mean_absolute_difference_as_percent_of_the_mean_size": null, "mean_absolute_difference_in_changes_between_members_as_percent_of_their_mean_size": null}, "TASK against r²SCAN+rVV10": {"on_each_member's_sign": {"agree": 0, "disagree": 0, "too_close_to_tell": 2}, "on_each_pair's_order": {"agree": 0, "disagree": 0, "too_close_to_tell": 1}, "mean_difference": 0.0, "mean_absolute_difference_as_percent_of_the_mean_size": null, "mean_absolute_difference_in_changes_between_members_as_percent_of_their_mean_size": null}}}, {"quantity": "the top electrode's effective screening length, in Å", "methods_and_checks": ["Each is a shorted, periodic stack at 0 K, relaxed in r²SCAN+rVV10 in VASP from one domain, with interfaces that the learned potential PET-MAD proposed. The other methods are single points on that structure. The electrodes are strained onto the film, by amounts and in cells that can differ between members. An alloy is one ordered arrangement. A stack with an electrode of pure Fe, Co or Ni has collinear spin, and any other has no spin, even if it's magnetic. A barrier is the distance from the Fermi level to the film's band edge, extrapolated to its outermost cations along the straight line of the electrostatic potential at its middle's atoms, whose slope is the field. In a polar (001) fluorite that line is fitted with a tail from each face, which falls to 31% a plane, so its field is the one that the middle would have without the faces' distortions. The effective screening length is ε₀ times the barrier's change on switching, over the displacement field's. A cubic electrode on a perovskite starts from one registry in both polarities, and otherwise each polarity has its own lowest interfaces. A change in their bonding can outweigh the imperfect screening, and reverse the sign. The barriers' changes on switching also miss our mark. Eight are a mean of 0.7 eV (130%) from measured ones, which is worse than guessing no change. SrRuO₃'s screening length on BaTiO₃ is 2.1 and 3.4 times two measured ones. An electrode twice as thick moved two stacks' changes by 0.05 eV (14 and 10%). Faces of nearly the same energy can have very different barriers, and the search can miss a lower one. Between HfO₂, Hf₀.₅Zr₀.₅O₂ and ZrO₂ on one electrode, beyond the usual shift between those films, 30% of the barriers differed by over 0.25 eV (14% of their mean), and the worst by 2.5 eV, which can reverse the change on switching. So such a difference may come from the face that was found, and not from the film or electrode."], "members": [{"member": "Pt(111)", "note": "Its cell has 25 Å², with an electrode strained by up to 3%. It has doubts on a distorted electrode.", "r²SCAN+rVV10": -0.001}, {"member": "Ru(0001)", "note": "Its cell has 25 Å², with an electrode strained by up to 1%. It has doubts on the k-mesh.", "r²SCAN+rVV10": 0.0}]}, {"quantity": "the built-in voltage, as the top's electron barrier less the bottom's at no displacement field, in V", "methods_and_checks": ["Each is a shorted, periodic stack at 0 K, relaxed in r²SCAN+rVV10 in VASP from one domain, with interfaces that the learned potential PET-MAD proposed. The other methods are single points on that structure. The electrodes are strained onto the film, by amounts and in cells that can differ between members. An alloy is one ordered arrangement. A stack with an electrode of pure Fe, Co or Ni has collinear spin, and any other has no spin, even if it's magnetic. A barrier is the distance from the Fermi level to the film's band edge, extrapolated to its outermost cations along the straight line of the electrostatic potential at its middle's atoms, whose slope is the field. In a polar (001) fluorite that line is fitted with a tail from each face, which falls to 31% a plane, so its field is the one that the middle would have without the faces' distortions. The four built-in voltages that we checked against measurements were a mean of 1.3 V (about 190%) off, and two had the wrong sign. Faces of nearly the same energy can have very different barriers, and the search can miss a lower one. Between HfO₂, Hf₀.₅Zr₀.₅O₂ and ZrO₂ on one electrode, beyond the usual shift between those films, 30% of the barriers differed by over 0.25 eV (14% of their mean), and the worst by 2.5 eV, which can reverse the change on switching. So such a difference may come from the face that was found, and not from the film or electrode."], "members": [{"member": "Pt(111)", "note": "Its cell has 25 Å², with an electrode strained by up to 3%. It has doubts on a distorted electrode.", "r²SCAN+rVV10": -0.13, "PBEsol": -0.1, "LDA": -0.1, "RPBE": -0.11, "TASK": -0.14}, {"member": "Ru(0001)", "note": "Its cell has 25 Å², with an electrode strained by up to 1%. It has doubts on the k-mesh.", "r²SCAN+rVV10": 0.0, "PBEsol": -0.01, "LDA": -0.01, "RPBE": 0.0, "TASK": 0.02}], "agreement": {"margin": 0.05, "all methods": {"on_each_member's_sign": {"agree": 1, "disagree": 0, "too_close_to_tell": 1}, "on_each_pair's_order": {"agree": 1, "disagree": 0}}, "PBEsol against r²SCAN+rVV10": {"on_each_member's_sign": {"agree": 1, "disagree": 0, "too_close_to_tell": 1}, "on_each_pair's_order": {"agree": 1, "disagree": 0}, "mean_difference": 0.01, "mean_absolute_difference_as_percent_of_the_mean_size": 30.8, "mean_absolute_difference_in_changes_between_members_as_percent_of_their_mean_size": 30.8}, "LDA against r²SCAN+rVV10": {"on_each_member's_sign": {"agree": 1, "disagree": 0, "too_close_to_tell": 1}, "on_each_pair's_order": {"agree": 1, "disagree": 0}, "mean_difference": 0.01, "mean_absolute_difference_as_percent_of_the_mean_size": 30.8, "mean_absolute_difference_in_changes_between_members_as_percent_of_their_mean_size": 30.8}, "RPBE against r²SCAN+rVV10": {"on_each_member's_sign": {"agree": 1, "disagree": 0, "too_close_to_tell": 1}, "on_each_pair's_order": {"agree": 1, "disagree": 0}, "mean_difference": 0.01, "mean_absolute_difference_as_percent_of_the_mean_size": 15.4, "mean_absolute_difference_in_changes_between_members_as_percent_of_their_mean_size": 15.4}, "TASK against r²SCAN+rVV10": {"on_each_member's_sign": {"agree": 1, "disagree": 0, "too_close_to_tell": 1}, "on_each_pair's_order": {"agree": 1, "disagree": 0}, "mean_difference": 0.005, "mean_absolute_difference_as_percent_of_the_mean_size": 23.1, "mean_absolute_difference_in_changes_between_members_as_percent_of_their_mean_size": 23.1}}}, {"quantity": "the energy polarised upwards less downwards, in J/m²", "methods_and_checks": ["Each is a shorted, periodic stack at 0 K, relaxed in r²SCAN+rVV10 in VASP from one domain, with interfaces that the learned potential PET-MAD proposed. The other methods are single points on that structure. The electrodes are strained onto the film, by amounts and in cells that can differ between members. An alloy is one ordered arrangement. A stack with an electrode of pure Fe, Co or Ni has collinear spin, and any other has no spin, even if it's magnetic. These energies have no measured values to be checked against. Faces of nearly the same energy can have very different barriers, and the search can miss a lower one. Between HfO₂, Hf₀.₅Zr₀.₅O₂ and ZrO₂ on one electrode, beyond the usual shift between those films, 30% of the barriers differed by over 0.25 eV (14% of their mean), and the worst by 2.5 eV, which can reverse the change on switching. So such a difference may come from the face that was found, and not from the film or electrode."], "members": [{"member": "Pt(111)", "note": "Its cell has 25 Å², with an electrode strained by up to 3%. It has doubts on a distorted electrode.", "r²SCAN+rVV10": 0.59, "PBEsol": 0.5, "LDA": 0.43, "RPBE": 0.82}, {"member": "Ru(0001)", "note": "Its cell has 25 Å², with an electrode strained by up to 1%. It has doubts on the k-mesh.", "r²SCAN+rVV10": -0.4, "PBEsol": -0.4, "LDA": -0.4, "RPBE": -0.4}], "agreement": {"margin": 0.03, "all methods": {"on_each_member's_sign": {"agree": 2, "disagree": 0}, "on_each_pair's_order": {"agree": 1, "disagree": 0}}, "PBEsol against r²SCAN+rVV10": {"on_each_member's_sign": {"agree": 2, "disagree": 0}, "on_each_pair's_order": {"agree": 1, "disagree": 0}, "mean_difference": -0.045, "mean_absolute_difference_as_percent_of_the_mean_size": 9.1, "mean_absolute_difference_in_changes_between_members_as_percent_of_their_mean_size": 9.1}, "LDA against r²SCAN+rVV10": {"on_each_member's_sign": {"agree": 2, "disagree": 0}, "on_each_pair's_order": {"agree": 1, "disagree": 0}, "mean_difference": -0.08, "mean_absolute_difference_as_percent_of_the_mean_size": 16.2, "mean_absolute_difference_in_changes_between_members_as_percent_of_their_mean_size": 16.2}, "RPBE against r²SCAN+rVV10": {"on_each_member's_sign": {"agree": 2, "disagree": 0}, "on_each_pair's_order": {"agree": 1, "disagree": 0}, "mean_difference": 0.115, "mean_absolute_difference_as_percent_of_the_mean_size": 23.2, "mean_absolute_difference_in_changes_between_members_as_percent_of_their_mean_size": 23.2}}}, {"quantity": "the energy of the change, with the film polarised upwards, in eV for each atom or OH added, removed or replaced, against the gases' molecules", "methods_and_checks": ["Each is a shorted, periodic stack at 0 K, relaxed in r²SCAN+rVV10 in VASP from one domain, with interfaces that the learned potential PET-MAD proposed. The other methods are single points on that structure. The electrodes are strained onto the film, by amounts and in cells that can differ between members. An alloy is one ordered arrangement. A stack with an electrode of pure Fe, Co or Ni has collinear spin, and any other has no spin, even if it's magnetic. These energies have no measured values to be checked against. Faces of nearly the same energy can have very different barriers, and the search can miss a lower one. Between HfO₂, Hf₀.₅Zr₀.₅O₂ and ZrO₂ on one electrode, beyond the usual shift between those films, 30% of the barriers differed by over 0.25 eV (14% of their mean), and the worst by 2.5 eV, which can reverse the change on switching. So such a difference may come from the face that was found, and not from the film or electrode."], "members": [{"member": "Pt(111)", "note": "Its cell has 25 Å², with an electrode strained by up to 3%. It has doubts on a distorted electrode.", "r²SCAN+rVV10": 0.22, "PBEsol": 0.05, "LDA": -0.12, "RPBE": 0.47}, {"member": "Ru(0001)", "note": "Its cell has 25 Å², with an electrode strained by up to 1%. It has doubts on the k-mesh.", "r²SCAN+rVV10": -0.28, "PBEsol": -0.42, "LDA": -0.59, "RPBE": -0.01}], "agreement": {"margin": 0.05, "all methods": {"on_each_member's_sign": {"agree": 0, "disagree": 1, "too_close_to_tell": 1}, "on_each_pair's_order": {"agree": 1, "disagree": 0}}, "PBEsol against r²SCAN+rVV10": {"on_each_member's_sign": {"agree": 1, "disagree": 0, "too_close_to_tell": 1}, "on_each_pair's_order": {"agree": 1, "disagree": 0}, "mean_difference": -0.155, "mean_absolute_difference_as_percent_of_the_mean_size": 62.0, "mean_absolute_difference_in_changes_between_members_as_percent_of_their_mean_size": 6.0}, "LDA against r²SCAN+rVV10": {"on_each_member's_sign": {"agree": 1, "disagree": 1}, "on_each_pair's_order": {"agree": 1, "disagree": 0}, "mean_difference": -0.325, "mean_absolute_difference_as_percent_of_the_mean_size": 130.0, "mean_absolute_difference_in_changes_between_members_as_percent_of_their_mean_size": 6.0}, "RPBE against r²SCAN+rVV10": {"on_each_member's_sign": {"agree": 1, "disagree": 0, "too_close_to_tell": 1}, "on_each_pair's_order": {"agree": 1, "disagree": 0}, "mean_difference": 0.26, "mean_absolute_difference_as_percent_of_the_mean_size": 104.0, "mean_absolute_difference_in_changes_between_members_as_percent_of_their_mean_size": 4.0}}}, {"quantity": "the energy of the change, with the film polarised downwards, in eV for each atom or OH added, removed or replaced, against the gases' molecules", "methods_and_checks": ["Each is a shorted, periodic stack at 0 K, relaxed in r²SCAN+rVV10 in VASP from one domain, with interfaces that the learned potential PET-MAD proposed. The other methods are single points on that structure. The electrodes are strained onto the film, by amounts and in cells that can differ between members. An alloy is one ordered arrangement. A stack with an electrode of pure Fe, Co or Ni has collinear spin, and any other has no spin, even if it's magnetic. These energies have no measured values to be checked against. Faces of nearly the same energy can have very different barriers, and the search can miss a lower one. Between HfO₂, Hf₀.₅Zr₀.₅O₂ and ZrO₂ on one electrode, beyond the usual shift between those films, 30% of the barriers differed by over 0.25 eV (14% of their mean), and the worst by 2.5 eV, which can reverse the change on switching. So such a difference may come from the face that was found, and not from the film or electrode."], "members": [{"member": "Pt(111)", "note": "Its cell has 25 Å², with an electrode strained by up to 3%. It has doubts on a distorted electrode.", "r²SCAN+rVV10": -0.7, "PBEsol": -0.73, "LDA": -0.8, "RPBE": -0.81}, {"member": "Ru(0001)", "note": "Its cell has 25 Å², with an electrode strained by up to 1%. It has doubts on the k-mesh.", "r²SCAN+rVV10": 0.33, "PBEsol": 0.21, "LDA": 0.03, "RPBE": 0.61}], "agreement": {"margin": 0.05, "all methods": {"on_each_member's_sign": {"agree": 1, "disagree": 0, "too_close_to_tell": 1}, "on_each_pair's_order": {"agree": 1, "disagree": 0}}, "PBEsol against r²SCAN+rVV10": {"on_each_member's_sign": {"agree": 2, "disagree": 0}, "on_each_pair's_order": {"agree": 1, "disagree": 0}, "mean_difference": -0.075, "mean_absolute_difference_as_percent_of_the_mean_size": 14.6, "mean_absolute_difference_in_changes_between_members_as_percent_of_their_mean_size": 8.7}, "LDA against r²SCAN+rVV10": {"on_each_member's_sign": {"agree": 1, "disagree": 0, "too_close_to_tell": 1}, "on_each_pair's_order": {"agree": 1, "disagree": 0}, "mean_difference": -0.2, "mean_absolute_difference_as_percent_of_the_mean_size": 38.8, "mean_absolute_difference_in_changes_between_members_as_percent_of_their_mean_size": 19.4}, "RPBE against r²SCAN+rVV10": {"on_each_member's_sign": {"agree": 2, "disagree": 0}, "on_each_pair's_order": {"agree": 1, "disagree": 0}, "mean_difference": 0.085, "mean_absolute_difference_as_percent_of_the_mean_size": 37.9, "mean_absolute_difference_in_changes_between_members_as_percent_of_their_mean_size": 37.9}}}]}